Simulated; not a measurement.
{"formula": "YVO4", "space_group": "I4_1/a", "property": "point defect", "of": {"defect": "interstitial O"}, "method": {"name": "HSE06 supercell at one k-point, with the atoms held where r²SCAN left them after a search in PBEsol, and corrected for its size", "program": "VASP 6.6.1, with our DFT code for the band gap and the permittivities, and pydefect 0.10.1 for the correction", "known_error": "This sort of defect wasn't checked systematically, but donors' levels deeper than 0.1 eV were 0.3 eV from measured ones on average, and anion vacancies' 0.5 eV."}, "notes": ["Charges from +2 to −2 were calculated, in a supercell of 60 atoms whose images lie 9.7 Å apart. There, at one mean-value k-point, away from Γ, VASP relaxed 16 defect structures with PBEsol, and then, with r²SCAN, the best at each charge that the defect held. A relaxation stops, often at its first step in the second functional, once it is predicted to gain under 4 meV more in the first or 8 meV in the second, and that gain is counted. One that runs out of steps may have up to 50 meV left. The size correction (after Kumagai and Oba) uses a static permittivity of 12.0 to 17.4 by axis.", "VASP then ran HSE06 on six of the defect's structures and on the perfect cell, with the atoms held. Those are the states that were stable in r²SCAN or might become so, and the hybrid hasn't tested any other charge. The valence-band top is the perfect cell's highest level, moved by r²SCAN's step from its k-point to the true top, and the gap of 4.4 eV is HSE06's by our DFT code.", "Each charge's spin was chosen in PBEsol, at a k-point that splits degenerate levels, so a higher one may be the true one. Only its likeliest places were calculated, so a lower one may have been missed. Only the nearest neighbours are listed, so longer bonds may be left out.", "In such a compound of V, HSE06's gap may be too wide as well as too narrow, and the levels' depths err with it.", "The remaining notes are on the crystal's structure and ground state.", "A real form can lie above another if it is made at high pressure or temperature. DFT can also misrank two forms, as r²SCAN puts rutile above anatase, and hcp Co above bcc.", "In our tests on thirteen oxides of pentavalent V, the gap in r²SCAN was from 13% narrower than the measured one to 30% wider, and more often wider."], "caution": "Some of these results are doubtful; see the notes after them.", "values": {"host_band_gap_eV": 4.4, "stable_charges": null, "transition_levels": [{"charges": "+2/+1", "above_valence_band_eV": 0.8, "below_conduction_band_eV": 3.6}, {"charges": "+1/0", "above_valence_band_eV": 1.13, "below_conduction_band_eV": 3.27}, {"charges": "0/-2", "above_valence_band_eV": 2.96, "below_conduction_band_eV": 1.44}]}, "structure": {"origin_choice": 2, "cell": {"a": 5.028, "c": 11.203}, "sites": [["Y", "4a", 0, 0.25, 0.125], ["V", "4b", 0, 0.25, 0.625], ["O", "16f", 0.1446, 0.0034, 0.2946]], "relaxed_in": "r²SCAN", "starting_structure": "a calculated one from the Materials Project"}, "ground_state": {"method": "r²SCAN", "program": "our DFT code", "energy_above_hull_meV_per_atom": 24, "magnetic_order": "none"}, "notes_on_the_results": {"notes": ["The study in r²SCAN has these doubts. A separate search, for the crystal's doping limits, found this defect lower, with a formation energy at the valence-band top of 12.56 eV at a charge of −3. So which charges are stable isn't settled, nor is any level or energy that this undercuts. The hybrid ran only on its structures, so a level beside a charge of −3 isn't settled here either.", "As the Fermi level rises through the gap, the defect's charge seems to go from +2 to +1, then 0, then −2. (+2/+1) lies 0.80 eV above the valence-band top and 3.60 eV below the conduction-band bottom. (+1/0) lies 1.13 eV above the valence-band top and 3.27 eV below the conduction-band bottom. (0/−2) lies 2.96 eV above the valence-band top and 1.44 eV below the conduction-band bottom. It takes more than one electron at once (negative U), and there the charge −1 lies 0.30 eV higher.", "Counting from the valence-band top, the study from r²SCAN's energies, in the same gap, has (+2/+1) at 0.62 eV; (+1/0) at 1.12 eV; (0/−2) at 2.77 eV.", "At a charge of −2, it has 2 V at 1.95 to 1.99 Å, 3 O at 2.30 to 2.36 Å and 2 Y at 2.33 to 2.56 Å. At a charge of 0, it has 1 O at 1.49 Å. At a charge of +1, with one unpaired electron and 77% of the atoms' spin on two O, it has 1 O at 1.34 Å. At a charge of +2, it has 2 O at 1.37 to 1.57 Å, and one V atom has moved 0.7 Å away from it.", "At a charge of 0, HSE06 leaves a force of 1.5 eV/Å, net of any in the perfect cell, on an atom, so that state might gain up to some tenths of an eV by relaxing.", "The remaining notes are on the crystal's structure and ground state.", "The crystal lies 24 meV per atom above another structure of this formula, a measured one (COD 9009764) in space group I4_1/amd."]}, "run_times": {"this_property": ["Our DFT code, r²SCAN single point (12 atoms, 75 k-points): 4 s on 4 vCPUs (Intel Xeon 6975P-C).", "Our DFT code, HSE06 single point with band energies (12 atoms, 32 k-points, bands at 2 k-points): 19 s on 16 vCPUs (Intel Xeon).", "Our DFT code, r²SCAN single point with band energies (12 atoms, 128 k-points, bands at 4 k-points): 6 s on 4 vCPUs (AMD EPYC).", "Our DFT code, r²SCAN DFPT Γ-point phonons, permittivity and Born charges with their ground state (12 atoms, 75 k-points, further k-points of its own for the field's response): 27 s on 4 vCPUs (Intel Xeon 6975P-C).", "pydefect, finite-size charge corrections, 29 runs: 2 to 4 s each on 4 vCPUs (AMD EPYC), summing to 74 s.", "Its runs, timed or not, include those on the perfect crystal, and the semilocal search for the defect's structures."]}}